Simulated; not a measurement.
{"series": "Zr adatoms at steps of Ru", "what_changes": "the step", "about": "These values are gathered from the members' own records, and the series may have further members that aren't given here. A pair of members is compared in the methods that have both. The methods disagree on it if two put it in opposite orders, each by more than any stated margin, and it's otherwise too close to tell if one is within that margin. Signs are counted likewise. A percentage is null where the mean size is within the margin. Agreement between methods doesn't show that they're right.", "quantities": [{"quantity": "barrier for hopping along the step's foot, in eV", "methods_and_checks": ["Plane-wave PAW in the DFT code. Sites and paths were searched on a learned potential that was corrected to each member's first method, and were converged in every semilocal one, while any hybrid's values are single points. The steps lie only four to six rows apart, and wider terraces weren't tried. That, the slab's thinness and its k-mesh can each move a small value by a large part of itself. A barrier for hopping is the highest saddle on the lowest route that was found from the adatom's lowest site to a copy of it, less that site's energy. Against 5 measured barriers along steps, r²SCAN+rVV10's median error is 35% (0.27 eV), and against 10 measured Ehrlich–Schwoebel barriers it is 0.15 eV (120% of their mean size), with 0.68 eV the worst. PBEsol's are 39% and 136%, and RPBE's 30% and 98%. Always guessing the median measured value would err by 18% and 0.05 eV (44%), so both miss our marks. It was noticed afterwards that one measured descent probably counts from a trap at the step's brink. Counted so, r²SCAN+rVV10's median error falls to 0.10 eV (85%), which still misses. Real steps have kinks, at which descent can be easier."], "members": [{"member": "a B step (with a triangular microfacet) of Ru(0001)", "note": "Its own record lists a doubt.", "PBEsol": 0.273, "r²SCAN+rVV10": 0.266, "RPBE": 0.25}, {"member": "an A step (with a square microfacet) of Ru(0001)", "note": "Its own record lists a doubt.", "PBEsol": 0.569, "r²SCAN+rVV10": 0.561, "RPBE": 0.535}], "agreement": {"margin": 0.02, "all methods": {"on_each_member's_sign": {"agree": 2, "disagree": 0}, "on_each_pair's_order": {"agree": 1, "disagree": 0}}, "r²SCAN+rVV10 against PBEsol": {"on_each_member's_sign": {"agree": 2, "disagree": 0}, "on_each_pair's_order": {"agree": 1, "disagree": 0}, "mean_difference": -0.0075, "mean_absolute_difference_as_percent_of_the_mean_size": 1.8, "mean_absolute_difference_in_changes_between_members_as_percent_of_their_mean_size": 0.3}, "RPBE against PBEsol": {"on_each_member's_sign": {"agree": 2, "disagree": 0}, "on_each_pair's_order": {"agree": 1, "disagree": 0}, "mean_difference": -0.0285, "mean_absolute_difference_as_percent_of_the_mean_size": 6.8, "mean_absolute_difference_in_changes_between_members_as_percent_of_their_mean_size": 3.7}}}, {"quantity": "Ehrlich–Schwoebel barrier, by a hop, in eV", "methods_and_checks": ["Plane-wave PAW in the DFT code. Sites and paths were searched on a learned potential that was corrected to each member's first method, and were converged in every semilocal one, while any hybrid's values are single points. The steps lie only four to six rows apart, and wider terraces weren't tried. That, the slab's thinness and its k-mesh can each move a small value by a large part of itself. An Ehrlich–Schwoebel barrier is the descent's saddle less that of the terrace's hop. Against 5 measured barriers along steps, r²SCAN+rVV10's median error is 35% (0.27 eV), and against 10 measured Ehrlich–Schwoebel barriers it is 0.15 eV (120% of their mean size), with 0.68 eV the worst. PBEsol's are 39% and 136%, and RPBE's 30% and 98%. Always guessing the median measured value would err by 18% and 0.05 eV (44%), so both miss our marks. It was noticed afterwards that one measured descent probably counts from a trap at the step's brink. Counted so, r²SCAN+rVV10's median error falls to 0.10 eV (85%), which still misses. Real steps have kinks, at which descent can be easier."], "members": [{"member": "a B step (with a triangular microfacet) of Ru(0001)", "note": "Its own record lists a doubt."}, {"member": "an A step (with a square microfacet) of Ru(0001)", "note": "Its own record lists a doubt."}]}, {"quantity": "Ehrlich–Schwoebel barrier, by exchange, in eV", "methods_and_checks": ["Plane-wave PAW in the DFT code. Sites and paths were searched on a learned potential that was corrected to each member's first method, and were converged in every semilocal one, while any hybrid's values are single points. The steps lie only four to six rows apart, and wider terraces weren't tried. That, the slab's thinness and its k-mesh can each move a small value by a large part of itself. An Ehrlich–Schwoebel barrier is the descent's saddle less that of the terrace's hop. Against 5 measured barriers along steps, r²SCAN+rVV10's median error is 35% (0.27 eV), and against 10 measured Ehrlich–Schwoebel barriers it is 0.15 eV (120% of their mean size), with 0.68 eV the worst. PBEsol's are 39% and 136%, and RPBE's 30% and 98%. Always guessing the median measured value would err by 18% and 0.05 eV (44%), so both miss our marks. It was noticed afterwards that one measured descent probably counts from a trap at the step's brink. Counted so, r²SCAN+rVV10's median error falls to 0.10 eV (85%), which still misses. Real steps have kinks, at which descent can be easier."], "members": [{"member": "a B step (with a triangular microfacet) of Ru(0001)", "note": "Its own record lists a doubt."}, {"member": "an A step (with a square microfacet) of Ru(0001)", "note": "Its own record lists a doubt."}]}, {"quantity": "energy at the step's foot, from the terrace, in eV", "methods_and_checks": ["Plane-wave PAW in the DFT code. Sites and paths were searched on a learned potential that was corrected to each member's first method, and were converged in every semilocal one, while any hybrid's values are single points. The steps lie only four to six rows apart, and wider terraces weren't tried. That, the slab's thinness and its k-mesh can each move a small value by a large part of itself. It is negative where the step's foot binds the adatom more strongly than the terrace does. It wasn't checked against measurements."], "members": [{"member": "a B step (with a triangular microfacet) of Ru(0001)", "note": "Its own record lists a doubt."}, {"member": "an A step (with a square microfacet) of Ru(0001)", "note": "Its own record lists a doubt."}]}, {"quantity": "adsorption energy at the step's foot, in eV", "methods_and_checks": ["Plane-wave PAW in the DFT code. Sites and paths were searched on a learned potential that was corrected to each member's first method, and were converged in every semilocal one, while any hybrid's values are single points. The steps lie only four to six rows apart, and wider terraces weren't tried. That, the slab's thinness and its k-mesh can each move a small value by a large part of itself. An adsorption energy is from the clean slab and the free atom, and is negative where the atom binds. Against 26 measured adsorption energies of metal atoms, nearly all on metals, r²SCAN+rVV10's median error is 26% (0.53 eV; always guessing the measured median gives 15%), and it binds too strongly in 21. That misses our mark of 10%."], "members": [{"member": "a B step (with a triangular microfacet) of Ru(0001)", "note": "Its own record lists a doubt.", "PBEsol": -8.348, "r²SCAN+rVV10": -7.589, "RPBE": -6.975}, {"member": "an A step (with a square microfacet) of Ru(0001)", "note": "Its own record lists a doubt.", "PBEsol": -8.738, "r²SCAN+rVV10": -8.011, "RPBE": -7.36}], "agreement": {"margin": 0.02, "all methods": {"on_each_member's_sign": {"agree": 2, "disagree": 0}, "on_each_pair's_order": {"agree": 1, "disagree": 0}}, "r²SCAN+rVV10 against PBEsol": {"on_each_member's_sign": {"agree": 2, "disagree": 0}, "on_each_pair's_order": {"agree": 1, "disagree": 0}, "mean_difference": 0.743, "mean_absolute_difference_as_percent_of_the_mean_size": 8.7, "mean_absolute_difference_in_changes_between_members_as_percent_of_their_mean_size": 8.2}, "RPBE against PBEsol": {"on_each_member's_sign": {"agree": 2, "disagree": 0}, "on_each_pair's_order": {"agree": 1, "disagree": 0}, "mean_difference": 1.38, "mean_absolute_difference_as_percent_of_the_mean_size": 16.1, "mean_absolute_difference_in_changes_between_members_as_percent_of_their_mean_size": 1.3}}}]}